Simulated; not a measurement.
{"formula": "ZrCrNi4", "space_group": "F-43m", "property": "plasma frequency and Fermi velocity", "method": {"name": "r²SCAN", "program": "The DFT code and BoltzTraP2 26.3.1", "known_error": "In our tests on 28 metals, its plasma frequencies missed the measured ones by 13% in the median and were mostly too high, most of all in the magnets Fe and FeSn, at 1.7 and 2.6 times the measured."}, "notes": ["BoltzTraP2 interpolated the bands from 440 irreducible k-points. The sums over the Fermi surface are at 300 K, without spin–orbit coupling, averaged over magnetic domains. The plasma frequency is Drude's, unscreened. All electrons are taken to have one mean free path λ, which isn't calculated. Correlations that make electrons heavier are left out.", "These are the figures of the magnetic order that is given, and can change much with that order.", "The remaining notes are on the crystal's structure and ground state.", "r²SCAN puts the magnetic metals Cr, Fe and Co too low in energy beside many of their compounds, so one that has been made can seem unstable, most of all where that element is among its competing phases.", "r²SCAN can give a metal moments that are too large, or that the real one lacks, and can choose the wrong order."], "values": {"plasma_frequency_eV": 2.12, "rms_fermi_velocity_1e5_m_per_s": 1.77, "resistivity_times_mean_free_path_1e-16_ohm_m2": 21.5}, "structure": {"cell": {"a": 6.755}, "sites": [["Zr", "4a", 0, 0, 0], ["Cr", "4c", 0.25, 0.25, 0.25], ["Ni", "16e", 0.6241, 0.6241, 0.6241]], "relaxed_in": "r²SCAN", "starting_structure": "a calculated one from the Alexandria database"}, "ground_state": {"method": "r²SCAN", "program": "dft", "energy_above_hull_meV_per_atom": 13, "magnetic_order": "antiferromagnetic"}, "notes_on_the_results": {"notes": ["On their own k-mesh, these sums have 0.71 states per eV and atom at the Fermi level."]}, "run_times": {"this_property": ["r²SCAN single point with band energies, 11 runs (24 atoms, 288 k-points, spin-polarised): from 1.7 min (bands at 40 k-points) to 8.6 min (bands at 220 k-points) on 16 vCPUs (Intel Xeon), summing to 49 min.", "BoltzTraP2, band interpolation and Boltzmann transport, 4 runs (24 atoms): from 6 s (26 bands, 40 irreducible k-points) to 9 s (26 bands, 440 irreducible k-points) on 4 vCPUs (AMD EPYC), summing to 28 s.", "Together these used 13 vCPU-hours."]}}